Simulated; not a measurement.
{"formula": "Zr2SnSiTe2", "space_group": "P-4m2", "property": "optical response and colour of a metal", "method": {"name": "r²SCAN", "program": "dft", "known_error": "In our tests on 21 metals, its reflectance near 633 nm missed the measured one by 4 percentage points in the median, but by 19 to 28 in copper, TiN and AuAl₂, and in an earlier test by 38 in VN."}, "notes": ["The spectrum is that of independent particles, without local fields or spin–orbit coupling. The free electrons' damping isn't calculated, but taken as 0.1 eV. The transitions between bands are smeared by 0.1 eV, and their lifetimes, which would smooth peaks and dips, are left out.", "A reflectance is a flat surface's at normal incidence, and the colour is that of its mirror reflection in daylight. They and ε are means over polarisations. The film is free-standing and has that mean ε, and the sunlight is AM1.5G. The sphere is far smaller than the wavelength, and a value for a range is a mean over photon energy.", "The lowest plasmon is taken as the first energy at which ε₁ rises through zero with an ε₂ under 2, or under 5 if that zero is sharp. The strongest peak of energy loss can lie far higher. Over 8 eV ε₁ often grazes zero, so the plasmon can be many eV wide, and another zero could have counted. Its energy hasn't been tested against measurement."], "values": {"unscreened_plasma_energy_of_free_electrons_eV": 1.91, "least_unscreened_plasma_energy_over_polarisations_eV": 1.02, "polarisation_of_plasmon_and_onset": "across c", "lowest_plasmon_eV": 17.36, "interband_onset_eV": null, "reflectance_percent": {"450 nm": 47, "550 nm": 49, "633 nm": 47, "650 nm": 47}, "permittivity_at_633_nm": {"ε1": 14, "ε2": 17}, "interband_ε2": {"0.5 eV": 28, "0.75 eV": 8.2, "1 eV": 13, "1.25 eV": 14, "1.5 eV": 18, "2 eV": 17, "3 eV": 17, "5 eV": 13}, "colour_CIELAB": {"L*": 75, "a*": -2, "b*": 1, "C*": 2}, "sunlight_absorbed_by_an_opaque_piece_percent": 52, "daylight_through_a_10_nm_film_percent": 22, "width_of_hyperbolic_range_eV": 0.2, "absorption_of_a_small_sphere_in_water_um2_per_um3": {"400 to 700 nm": 10, "700 to 1350 nm": 3.9}, "mean_interband_ε2_from_800_to_2500_nm": 14}, "structure": {"cell": {"a": 3.946, "c": 8.782}, "sites": [["Zr", "2g", 0, 0.5, 0.2531], ["Sn", "1a", 0, 0, 0], ["Si", "1b", 0.5, 0.5, 0], ["Te", "2g", 0, 0.5, 0.6224]], "relaxed_in": "r²SCAN", "starting_structure": "a calculated one from the Open Quantum Materials Database"}, "ground_state": {"method": "r²SCAN", "program": "dft", "energy_above_hull_meV_per_atom": 55, "magnetic_order": "none"}, "notes_on_the_results": {"notes": ["The free electrons' plasma energy is 1.91 eV (2.2 across c and 1.0 along c). The plasmon is given for light polarised across c, where the crystal conducts best. That polarisation's ε₁ first rises through zero at 0.82 eV, but with an ε₂ of 9.3 that is too damped to count as a plasmon. The lowest zero that is sharp, or has little loss, is the plasmon at 17.36 eV.", "Up to 8 eV, the mean ε₂ of the transitions between bands has a local peak of 20 at 2.3 eV. For light polarised across c, the ε₂ of the transitions between bands is already over 1 at 0.3 eV, the lowest energy that is looked at, so no onset is given. A clear window, in which it stays under 1 just above the plasmon, is looked for only where the plasmon lies under 5 eV.", "At 633 nm, depending on the polarisation, it reflects 46% across c and 49% along c, a contrast of 3 points.", "Between 0.5 and 5 eV, a small sphere of it in water absorbs with its most prominent peak at 0.80 eV, where its cross-section for each volume is 6.5 μm² per μm³ and ε is −2.5 + 9.2i for the polarisation that absorbs most. By 5 eV that cross-section has risen further, to 42. The sphere's plasmon needs ε₁ near −3.5 and a small ε₂.", "From 0.53 eV to 0.73 eV the crystal is hyperbolic: ε₁ is negative for one polarisation and positive for another, and in both larger in size than ε₂. The loss matters least at 0.64 eV, where ε is −26 + 15i across c and 15 + 8.6i along c. Its lower end is set by the positive ε₁, and just beyond it ε is 12 + 12i along c. Its upper end is set by the negative ε₁, and just beyond it ε is −9.7 + 10i across c."]}, "run_times": {"this_property": ["r²SCAN single point with independent-particle optics (6 atoms, 432 k-points, 86 bands, k·p interpolation between the k-points): 66 s on 4 vCPUs (AMD EPYC)."]}}